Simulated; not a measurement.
{"formula": "KLiYF5", "space_group": "P2_1/c", "property": "surface energy and band edges", "of": {"face": "(0 1 0)", "termination": "Li, with F at 0.57 Å, F at 0.82 Å, K at 1.10 Å, F at 1.63 Å, F at 2.48 Å and F at 2.75 Å beneath it as cut"}, "method": {"name": "r²SCAN on a slab, with HSE06 for the band edges that are marked so", "program": "dft", "known_error": "In our tests on ten faces, ionisation energies were on average 0.4 eV off in HSE06 and 0.8 in r²SCAN, and up to 1.1 and 1.7 too low (MgO), and seven faces' affinities 0.3 and 0.4 eV off on average, and up to 0.9 and 1.2; the surface energy is untested."}, "notes": ["The band edges are the crystal's own, and leave out the face's states in the gap.", "The cut parts a slightly buckled plane of atoms, and a face that ends in the whole plane can have very different values.", "The cut breaks 10.8 K–F (2.63 to 2.76 Å) and 10.8 Li–F (1.86 to 1.96 Å) bonds per nm², for the two new faces together.", "The slab is bare and stoichiometric. A learned potential (PET-OMat) chose its cut and starting positions, from which r²SCAN relaxed it, with its middle held. A reconstruction may have been missed.", "The remaining notes are on the crystal's structure and ground state.", "The gap of a halide in r²SCAN is typically 25 to 35% too narrow, by our tests."], "caution": "Some of these results are doubtful; see the notes after them.", "structure": {"cell": {"a": 6.447, "b": 11.697, "c": 6.269, "beta": 113.58}, "sites": [["K", "4e", 0.0551, 0.1508, 0.0408], ["Li", "4e", 0.4394, 0.745, 0.5391], ["Y", "4e", 0.3176, 0.5026, 0.18], ["F", "4e", 0.044, 0.5095, 0.8249], ["F", "4e", 0.276, 0.6966, 0.2218], ["F", "4e", 0.2908, 0.175, 0.7834], ["F", "4e", 0.3345, 0.5331, 0.549], ["F", "4e", 0.4619, 0.1058, 0.4627]], "relaxed_in": "r²SCAN", "starting_structure": "a measured one from the Crystallography Open Database", "slab": {"atoms": 64, "thickness_A": 23.4, "surface_cell": {"a": 6.27, "b": 6.45, "gamma": 66.4}}}, "values": {"surface_energy_J_per_m2": 0.57, "ionisation_energy_eV": 7.84, "electron_affinity_eV": -0.35, "ionisation_energy_hse06_eV": 8.94, "electron_affinity_hse06_eV": -0.63, "filled_surface_states_above_valence_top_eV": 0.15, "tensile_surface_stress_averaged_over_directions_N_per_m": -0.3, "outer_atoms_move_out_from_slab_middle_A": {"Li": -0.64}}, "ground_state": {"method": "r²SCAN", "program": "dft", "energy_above_hull_meV_per_atom": 0, "magnetic_order": "none"}, "notes_on_the_results": {"notes": ["Relaxing forms new Li–F bonds of 1.90 Å in place of severed ones.", "The slab's lowest empty level lies 0.7 eV below the crystal's conduction band. It isn't counted as a state of the face, since it is bound by under 0.7 eV, if at all, and so probably spreads into the vacuum.", "The gap is wider than any in our tests, so the band edges may be off by more than in those.", "Another cut of this face gives 0.52 J/m², as the mean of its two sides."]}, "run_times": {"this_property": ["The learned potential PET-OMat, first guess at the structure, which DFT may not use (32 atoms): 15 s on 4 vCPUs (AMD EPYC).", "The learned potential PET-OMat, screening and relaxations of candidate slabs, 3 runs (at most 128 atoms): from 94 s (1 face) to 10 min (13 faces) on 16 vCPUs, summing to 15 min.", "r²SCAN relaxation in a fixed cell, 8 runs (cell with vacuum): from 16 s (32 atoms, 9 k-points, 6 steps) to 2.3 min (160 atoms, 6 k-points, 4 steps) on 16 vCPUs (Intel Xeon), summing to 8.2 min.", "r²SCAN single point, 13 runs: from 9 s (32 atoms, 16 k-points, cell with vacuum) to 2.4 min (160 atoms, 6 k-points, cell with vacuum) on 16 vCPUs, summing to 10 min.", "r²SCAN single point, 3 runs (32 atoms): from 40 s (30 k-points) to 94 s (4 k-points, cell with vacuum) on 4 vCPUs (Intel Xeon), summing to 3.8 min.", "r²SCAN single point with band energies, 4 runs (cell with vacuum): from 57 s (64 atoms, 16 k-points, bands at 20 k-points) to 4.4 min (160 atoms, 6 k-points, bands at 17 k-points) on 16 vCPUs (Intel Xeon), summing to 9.7 min.", "r²SCAN single point with band energies, 2 runs (32 atoms, bands at 1 k-point): 31 s (18 k-points) and 62 s (12 k-points) on 4 vCPUs (Intel Xeon).", "HSE06 single point with band energies (32 atoms, 12 k-points, bands at 3 k-points): 29 s on 16 vCPUs (Intel Xeon).", "HSE06 single point, 4 runs (cell with vacuum): from 25 s (32 atoms, 4 k-points) to 2.5 min (96 atoms, 2 k-points) on 16 vCPUs (Intel Xeon), summing to 5.2 min.", "Together these used 13 vCPU-hours.", "These runs were for 4 cuts of its faces together."]}}